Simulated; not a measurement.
{"formula": "Pr2W2O9", "space_group": "P2_1/c", "property": "Bader charges", "method": {"name": "r²SCAN, with Bader's analysis of the density", "program": "our DFT code", "known_error": "In our tests on ten compounds of lanthanides with 4f in the core, our DFT code's charge on the lanthanide was 0.03 to 0.08 e higher than VASP's, and no other element's differed by more."}, "notes": ["Sites are numbered by element in the order of the structure's list, and are given only where an element's atoms differ by 0.05 e or more.", "A Bader charge is not an oxidation state: in a salt it's usually smaller, and in an alloy it also counts how the atoms share the space.", "Our own script averages the atoms' charges, and gives any maximum of the density on a bond between two like atoms of a non-metal or metalloid to those atoms.", "The values leave out spin–orbit coupling.", "The remaining notes are on the crystal's structure and ground state.", "Pr is calculated as trivalent, with its 4f electrons held in the core, so their moment and levels are left out. Its PAW file is pslibrary's, regenerated with an added f projector that was set by agreement with VASP.", "Pr's filled 4f level can really lie above the anions' bands, and narrow the gap greatly.", "The gap in r²SCAN is usually too narrow, unless a real 4f level lies inside it.", "The ground state's values with spin–orbit coupling are our DFT code's without it, plus the changes that VASP finds in r²SCAN, since our DFT code can't add it with our PAW files that hold 4f electrons in the core."], "structure": {"cell": {"a": 7.684, "b": 9.951, "c": 9.308, "beta": 107.3}, "sites": [["Pr", "4e", 0.2196, 0.0454, 0.4263], ["Pr", "4e", 0.2722, 0.0531, 0.8462], ["W", "4e", 0.0748, 0.7258, 0.4645], ["W", "4e", 0.4279, 0.7479, 0.2626], ["O", "4e", 0.0075, 0.0975, 0.1749], ["O", "4e", 0.0528, 0.1064, 0.6063], ["O", "4e", 0.0873, 0.2106, 0.9275], ["O", "4e", 0.2386, 0.6354, 0.1417], ["O", "4e", 0.2397, 0.6912, 0.8604], ["O", "4e", 0.2693, 0.6235, 0.5778], ["O", "4e", 0.4023, 0.2193, 0.3372], ["O", "4e", 0.4586, 0.0906, 0.6584], ["O", "4e", 0.4889, 0.122, 0.0957]], "relaxed_in": "r²SCAN", "starting_structure": "a measured one from the Crystallography Open Database"}, "values": {"mean_charges_e": {"Pr": 2.32, "W": 3.11, "O": -1.21}, "charges_of_unlike_sites_e": {"O1": -1.16, "O2": -1.29, "O3": -1.19, "O4": -1.24, "O5": -1.25, "O6": -1.17, "O7": -1.19, "O8": -1.24, "O9": -1.14}, "mean_basin_volumes_Å3": {"Pr": 16.6, "W": 8.9, "O": 13.2}}, "ground_state": {"method": "r²SCAN", "program": "our DFT code", "energy_above_hull_meV_per_atom": 0, "magnetic_order_without_4f_moments": "none"}, "run_times": {"this_property": ["Our DFT code, r²SCAN single point with Bader charges (52 atoms, 60 k-points): 59 s on 16 vCPUs (AMD EPYC)."]}}